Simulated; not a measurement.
{"formula": "Sr2AuSb", "space_group": "Fm-3m", "property": "Seebeck coefficient against doping and temperature", "of": {"carriers": "holes"}, "method": {"name": "Boltzmann equation at a constant relaxation time, on HSE06's bands with spin–orbit coupling, as our own script fitted them to its levels and r²SCAN's", "program": "The DFT code and BoltzTraP2 26.3.1", "known_error": "In our tests on 16 doped crystals with gaps under 1 eV in r²SCAN, it missed 66 measured coefficients by 20 μV/K in the median, and nine in ten by under 70."}, "notes": ["BoltzTraP2 interpolated the bands from 303 k-points that symmetry leaves distinct, and misses further points near the edges by about 1 meV.", "Each mass is that of one parabolic band with as many holes and the same conductivity or Seebeck coefficient. Those are of the holes alone, and count the undoped crystal's own among them.", "While one sign of carrier conducts, the coefficient depends on how the relaxation time changes with energy, and not on its length. The second set of values has scattering in proportion to the density of states, which in doped crystals missed measurements by more, nearly always falling short, and sometimes had the wrong sign.", "Doping only moves the Fermi level in the static crystal's bands, which is crude at 10²¹ per cm³. Phonon drag and polarons are left out, and whether the crystal can be so doped or so heated isn't calculated.", "The remaining notes are on the crystal's structure and ground state.", "Without spin–orbit coupling, a narrow gap in r²SCAN+rVV10 of a compound of Sb, Te, Hg or Tl can be too wide as well as too narrow.", "With spin–orbit coupling a gap in r²SCAN+rVV10 is usually too narrow, so it needn't be nearer the real one than the gap without."], "caution": "Some of these results are doubtful; see the notes after them.", "structure": {"cell": {"a": 7.834}, "sites": [["Sr", "8c", 0.25, 0.25, 0.25], ["Au", "4a", 0, 0, 0], ["Sb", "4b", 0.5, 0.5, 0.5]], "relaxed_in": "r²SCAN+rVV10", "starting_structure": "a calculated one from the Materials Project"}, "values": {"net_doping_per_cm3": [1e+18, 1e+19, 1e+20, 1e+21], "seebeck_coefficient_microvolt_per_K": {"300 K": [452, 258, 99, 45], "600 K": [553, 363, 186, 80], "900 K": [212, 412, 249, 107]}, "seebeck_coefficient_with_scattering_by_density_of_states_microvolt_per_K": {"300 K": [399, 207, 52, 24], "600 K": [484, 291, 111, 39], "900 K": [283, 338, 165, 61]}, "conductivity_over_relaxation_time_1e18_per_ohm_m_s": {"300 K": [0.18, 1.8, 15, 100], "600 K": [0.15, 1.5, 13, 100], "900 K": [0.39, 1.3, 12, 97]}, "undoped_seebeck_coefficient_microvolt_per_K": {"600 K": 78, "900 K": 63}, "undoped_seebeck_coefficient_with_scattering_by_density_of_states_microvolt_per_K": {"600 K": 171, "900 K": 192}, "undoped_conductivity_over_relaxation_time_1e18_per_ohm_m_s": {"600 K": 0.017, "900 K": 0.35}, "undoped_carriers_of_each_sign_per_cm3": {"600 K": 6.6e+16, "900 K": 1.6e+18}, "fermi_level_below_the_valence_band_top_eV": {"300 K": [-0.08, -0.01, 0.09, 0.31], "600 K": [-0.21, -0.09, 0.05, 0.3], "900 K": [-0.31, -0.19, 0.0, 0.28]}, "conductivity_mass_in_electron_masses": {"300 K": [0.15, 0.16, 0.19, 0.27], "600 K": [0.19, 0.19, 0.21, 0.28], "900 K": [0.22, 0.22, 0.23, 0.29]}, "seebeck_mass_in_electron_masses": {"300 K": [0.72, 0.72, 0.77, 1.5], "600 K": [0.83, 0.84, 0.91, 1.4], "900 K": [0.98, 0.99, 1.0, 1.3]}, "highest_power_factor_over_relaxation_time_1e10_W_per_m_K2_s": {"300 K": 22, "600 K": 66, "900 K": 120}, "doping_at_that_power_factor_per_cm3": {"300 K": 8e+20, "600 K": 8e+20, "900 K": 7e+20}, "seebeck_coefficient_at_that_power_factor_microvolt_per_K": {"300 K": 50, "600 K": 91, "900 K": 126}, "with_a_coefficient_of_at_least_100_microvolt_per_K": {"highest_power_factor_over_relaxation_time_1e10_W_per_m_K2_s": {"300 K": 16, "600 K": 65}, "doping_at_that_power_factor_per_cm3": {"300 K": 5e+19, "600 K": 6e+20}, "seebeck_coefficient_at_that_power_factor_microvolt_per_K": {"300 K": 143, "600 K": 101}}, "gap_of_these_bands_eV": 0.7}, "ground_state": {"method": "r²SCAN+rVV10", "program": "dft", "energy_above_hull_meV_per_atom": 16, "magnetic_order": "none"}, "notes_on_the_results": {"notes": ["The bands are r²SCAN's, corrected by a fit to HSE06's own levels at 53 k-points. Near the edges the fit misses a point that is left out of it by about 6 meV, on average.", "The bands have a gap of 0.70 eV, against a gap of 0.67 eV in r²SCAN with spin–orbit coupling.", "Within 0.3 eV of their top, the valence bands have maxima at L (4 valleys). Valleys with a barrier of under 15 meV between them count as one.", "The undoped crystal's own electrons and holes change the coefficient by 10 μV/K or more up to 10¹⁹ per cm³ at 900 K, and the second set's often at heavier doping and lower temperature too. Those values hang on the gap, and on giving electrons and holes the same relaxation time.", "The undoped values hang on the gap, and the coefficient above all on the assumption that electrons and holes have the same relaxation time. At 600 K they hold only for a perfect crystal, since a real one's defects can outnumber so few carriers. At 300 K the gap is too wide for the sums to give them.", "The highest power factor is sought among the dopings of 10¹⁷ to 10²¹ per cm³ that give the coefficient the carriers' own sign, and leave the Fermi level within 0.5 eV of the gap. At 300 and 600 K its coefficient is under 100 μV/K in size, so the carriers' own conduction of heat would leave a poor thermoelectric."]}, "run_times": {"this_property": ["r²SCAN single point, 2 runs (4 atoms): 5 s (4×4×4 k-mesh) and 6 s (7×7×7 k-mesh) on 4 vCPUs (AMD EPYC).", "r²SCAN single point with band energies, 5 runs (4 atoms, 6×6×6 k-mesh): from 7 s (bands at 19 k-points) to 8 s (bands at 49 k-points) on 4 vCPUs (AMD EPYC), summing to 39 s.", "r²SCAN+SOC single point with band energies, 3 runs (4 atoms, 6×6×6 k-mesh): from 13 s (bands at 8 k-points) to 17 s (bands at 10 k-points) on 4 vCPUs (Intel Xeon), summing to 45 s.", "r²SCAN+SOC single point with band energies, 3 runs (4 atoms, 6×6×6 k-mesh): from 10 s (bands at 76 k-points) to 12 s (bands at 116 k-points) on 16 vCPUs (AMD EPYC), summing to 34 s.", "Gaussian-process model of a hybrid's correction to the bands, 3 runs: 1 to 2 s each on 4 vCPUs (AMD EPYC), summing to 5 s.", "HSE06+SOC single point with band energies, 2 runs (4 atoms, 4×4×4 k-mesh, light settings): 26 s (bands at 20 k-points) and 53 s (bands at 25 k-points) on 16 vCPUs.", "BoltzTraP2, band interpolation and Boltzmann transport (4 atoms, 5 bands, 303 irreducible k-points): 10 s on 4 vCPUs (AMD EPYC).", "BoltzTraP2, band interpolation and search for valleys (4 atoms, 5 bands, 303 irreducible k-points): 10 s on 4 vCPUs (AMD EPYC).", "Together these used 38 vCPU-minutes."]}}